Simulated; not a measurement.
{"series": "HfO2 with 4 X on cation sites and 2 Mo on cation sites, in a cell of 32 formula units, stress-free", "what_changes": "the element X", "about": "These values are gathered from the members' own records, and the series may have further members that aren't given here. A pair of members is compared in the methods that have both. The methods disagree on it if two put it in opposite orders, each by more than any stated margin, and it's otherwise too close to tell if one is within that margin. Signs are counted likewise. A percentage is null where the mean size is within the margin. Agreement between methods doesn't show that they're right.", "quantities": [{"quantity": "the monoclinic (P2₁/c) phase's energy over the polar phase's, in meV per formula unit", "methods_and_checks": ["DFT, from structures that the learned potential PET-MAD proposed. Each semilocal functional has its own relaxations, and any other method is a single point on those of r²SCAN+rVV10. The nearest checks against measurements follow, for r²SCAN+rVV10. The tetragonal phase's energy over the monoclinic's at 0 K, against the heats of that change in hot HfO2 and ZrO2: 28% too high on 2 values (mark 30%); the change is 98% off. This missed our marks. Whether the dopants with which one lab found a high remanent polarisation (Y, La, Sr, Ba, Nd, Sm and Er) favour polar over monoclinic HfO2, at 6.25%, more than those with a low one (Al, Ga, In, Mg, Co and Ni): 42 of 42 pairs go the right way. This met our marks. The order within either group wasn't tested. Which way HfO2's phases move with more Y, Sr, Ba, Mg or Ce, against experiment: 5 of 6 go the right way. This met our marks. The wrong one is Mg's."], "members": [{"member": "Al", "r²SCAN+rVV10": -58.5, "r²SCAN": -70.1, "PBEsol": -70.9, "LDA": -64.5, "HSE06": -78.7}, {"member": "Sc", "r²SCAN+rVV10": -48.0, "r²SCAN": -61.5, "PBEsol": -64.0, "LDA": -56.9, "HSE06": -66.5}, {"member": "Y", "r²SCAN+rVV10": -29.1, "r²SCAN": -42.4, "PBEsol": -46.8, "LDA": -39.3, "HSE06": -47.7}, {"member": "La", "note": "Its own record lists a doubt. The cell that is listed as the monoclinic phase is strongly distorted, and lies 38% of the way to the tetragonal phase.", "r²SCAN": -38.9, "PBEsol": -29.1, "LDA": -13.6, "HSE06": -51.5}]}, {"quantity": "the tetragonal (P4₂/nmc) phase's energy over the polar phase's, in meV per formula unit", "methods_and_checks": ["DFT, from structures that the learned potential PET-MAD proposed. Each semilocal functional has its own relaxations, and any other method is a single point on those of r²SCAN+rVV10. The nearest checks against measurements follow, for r²SCAN+rVV10. The tetragonal phase's energy over the monoclinic's at 0 K, against the heats of that change in hot HfO2 and ZrO2: 28% too high on 2 values (mark 30%); the change is 98% off. This missed our marks. Whether the dopants with which one lab found a high remanent polarisation (Y, La, Sr, Ba, Nd, Sm and Er) favour polar over monoclinic HfO2, at 6.25%, more than those with a low one (Al, Ga, In, Mg, Co and Ni): 42 of 42 pairs go the right way. This met our marks. The order within either group wasn't tested. Which way HfO2's phases move with more Y, Sr, Ba, Mg or Ce, against experiment: 5 of 6 go the right way. This met our marks. The wrong one is Mg's."], "members": [{"member": "Al", "note": "Its own record lists a doubt. The cell that is listed as tetragonal is so only on average. It has distorted with the cell's own period, and only 50% of the Hf and Zr that could have eight bonds keep them. An undistorted tetragonal phase would lie higher.", "r²SCAN+rVV10": -37.9, "r²SCAN": -36.8, "PBEsol": -34.5, "LDA": -37.7, "HSE06": -41.5}, {"member": "Sc", "note": "Its own record lists a doubt. The cell that is listed as tetragonal is so only on average. It has distorted with the cell's own period, and only 42% of the Hf and Zr that could have eight bonds keep them. An undistorted tetragonal phase would lie higher.", "r²SCAN+rVV10": 26.9, "r²SCAN": 27.3, "PBEsol": 23.7, "LDA": 21.9, "HSE06": 15.8}, {"member": "Y", "note": "Its own record lists a doubt. The cell that is listed as tetragonal is so only on average. It has distorted with the cell's own period, and only 42% of the Hf and Zr that could have eight bonds keep them. An undistorted tetragonal phase would lie higher.", "r²SCAN+rVV10": -2.8, "r²SCAN": -0.4, "PBEsol": -3.9, "LDA": -9.0, "HSE06": -10.5}, {"member": "La", "note": "Its own record lists a doubt. The cell that is listed as tetragonal is so only on average. It has distorted with the cell's own period, and only 35% of the Hf and Zr that could have eight bonds keep them. An undistorted tetragonal phase would lie higher.", "r²SCAN+rVV10": -17.1, "r²SCAN": -18.8, "PBEsol": -18.8, "LDA": -19.0, "HSE06": -26.0}], "agreement": {"margin": 2.0, "all methods": {"on_each_member's_sign": {"agree": 3, "disagree": 0, "too_close_to_tell": 1}, "on_each_pair's_order": {"agree": 6, "disagree": 0}}, "r²SCAN against r²SCAN+rVV10": {"on_each_member's_sign": {"agree": 3, "disagree": 0, "too_close_to_tell": 1}, "on_each_pair's_order": {"agree": 6, "disagree": 0}, "mean_difference": 0.55, "mean_absolute_difference_as_percent_of_the_mean_size": 6.6, "mean_absolute_difference_in_changes_between_members_as_percent_of_their_mean_size": 6.2}, "PBEsol against r²SCAN+rVV10": {"on_each_member's_sign": {"agree": 4, "disagree": 0}, "on_each_pair's_order": {"agree": 6, "disagree": 0}, "mean_difference": -0.65, "mean_absolute_difference_as_percent_of_the_mean_size": 11.1, "mean_absolute_difference_in_changes_between_members_as_percent_of_their_mean_size": 9.8}, "LDA against r²SCAN+rVV10": {"on_each_member's_sign": {"agree": 4, "disagree": 0}, "on_each_pair's_order": {"agree": 6, "disagree": 0}, "mean_difference": -3.23, "mean_absolute_difference_as_percent_of_the_mean_size": 15.7, "mean_absolute_difference_in_changes_between_members_as_percent_of_their_mean_size": 10.7}, "HSE06 against r²SCAN+rVV10": {"on_each_member's_sign": {"agree": 4, "disagree": 0}, "on_each_pair's_order": {"agree": 6, "disagree": 0}, "mean_difference": -7.82, "mean_absolute_difference_as_percent_of_the_mean_size": 37.0, "mean_absolute_difference_in_changes_between_members_as_percent_of_their_mean_size": 11.4}}}, {"quantity": "the polar phase's gap, in eV", "methods_and_checks": ["DFT, from structures that the learned potential PET-MAD proposed. Each semilocal functional has its own relaxations, and any other method is a single point on those of r²SCAN+rVV10. The gap counts a defect's level. The nearest checks against measurements follow. The HSE06 gap, against a film of Hf0.5Zr0.5O2: 6% too high on 1 value (mark 10%). This met our marks."], "members": [{"member": "Al", "r²SCAN+rVV10": 2.05, "r²SCAN": 2.13, "PBEsol": 1.79, "LDA": 1.66, "HSE06": 3.04}, {"member": "Sc", "r²SCAN+rVV10": 1.99, "r²SCAN": 2.03, "PBEsol": 1.73, "LDA": 1.69, "HSE06": 2.95}, {"member": "Y", "r²SCAN+rVV10": 2.04, "r²SCAN": 2.08, "PBEsol": 1.77, "LDA": 1.73, "HSE06": 3.01}, {"member": "La", "r²SCAN+rVV10": 2.08, "r²SCAN": 2.13, "PBEsol": 1.84, "LDA": 1.81, "HSE06": 3.06}], "agreement": {"margin": 0.03, "all methods": {"on_each_member's_sign": {"agree": 4, "disagree": 0}, "on_each_pair's_order": {"agree": 3, "disagree": 1, "too_close_to_tell": 2}}, "r²SCAN against r²SCAN+rVV10": {"on_each_member's_sign": {"agree": 4, "disagree": 0}, "on_each_pair's_order": {"agree": 4, "disagree": 0, "too_close_to_tell": 2}, "mean_difference": 0.0525, "mean_absolute_difference_as_percent_of_the_mean_size": 2.6, "mean_absolute_difference_in_changes_between_members_as_percent_of_their_mean_size": 46.4}, "PBEsol against r²SCAN+rVV10": {"on_each_member's_sign": {"agree": 4, "disagree": 0}, "on_each_pair's_order": {"agree": 4, "disagree": 0, "too_close_to_tell": 2}, "mean_difference": -0.257, "mean_absolute_difference_as_percent_of_the_mean_size": 12.6, "mean_absolute_difference_in_changes_between_members_as_percent_of_their_mean_size": 32.1}, "LDA against r²SCAN+rVV10": {"on_each_member's_sign": {"agree": 4, "disagree": 0}, "on_each_pair's_order": {"agree": 3, "disagree": 0, "too_close_to_tell": 3}, "mean_difference": -0.318, "mean_absolute_difference_as_percent_of_the_mean_size": 15.6, "mean_absolute_difference_in_changes_between_members_as_percent_of_their_mean_size": 132.1}, "HSE06 against r²SCAN+rVV10": {"on_each_member's_sign": {"agree": 4, "disagree": 0}, "on_each_pair's_order": {"agree": 4, "disagree": 0, "too_close_to_tell": 2}, "mean_difference": 0.975, "mean_absolute_difference_as_percent_of_the_mean_size": 47.8, "mean_absolute_difference_in_changes_between_members_as_percent_of_their_mean_size": 35.7}}}, {"quantity": "the barrier to uniform reversal by the tetragonal structure, in meV per formula unit", "methods_and_checks": ["DFT, from structures that the learned potential PET-MAD proposed. Each semilocal functional has its own relaxations, and any other method is a single point on those of r²SCAN+rVV10. A barrier is its top over the starting state, so it leaves out the larger climb from any lower structure on the way. Barriers have no measured values. The nearest checks against measurements follow, for r²SCAN+rVV10. The steepest slope of a uniform reversal's energy against its polarisation, on the route where it's least, against the coercive fields along c of (111) HfO2 films with Ce, Y or Zr: 7.7 times as large on 5 values (mark 50%). This missed our marks. Films switch by nuclei and moving walls."], "members": [{"member": "Al", "note": "Its own record lists a doubt. In r²SCAN, the reversed state of the route by the tetragonal structure relaxed to a structure nearer to the tetragonal phase. In r²SCAN+rVV10 the band by the tetragonal structure passes through a structure 25 meV per formula unit below both polar states. The barrier that is given counts from the start, and the climb out of that structure is larger.", "r²SCAN+rVV10": 17.2, "PBEsol": 18.3, "LDA": 27.3, "HSE06": 8.3}, {"member": "Sc", "r²SCAN+rVV10": 53.0, "r²SCAN": 48.4, "PBEsol": 50.5, "LDA": 55.7, "HSE06": 39.5}, {"member": "Y", "note": "Its own record lists a doubt. The free path reaches the same state as the route by the tetragonal structure over a lower top whose rows are also in step, so that band's barrier may be only an upper bound. The rest of the free path needn't be uniform, though.", "r²SCAN": 32.2, "PBEsol": 34.7, "LDA": 38.4, "HSE06": 26.7}, {"member": "La", "note": "No value, as the reversed state relaxed to a structure nearer to the Pbcn phase."}]}, {"quantity": "the barrier to uniform reversal across the cation planes, in meV per formula unit", "methods_and_checks": ["DFT, from structures that the learned potential PET-MAD proposed. Each semilocal functional has its own relaxations, and any other method is a single point on those of r²SCAN+rVV10. A barrier is its top over the starting state, so it leaves out the larger climb from any lower structure on the way. Barriers have no measured values. The nearest checks against measurements follow, for r²SCAN+rVV10. The steepest slope of a uniform reversal's energy against its polarisation, on the route where it's least, against the coercive fields along c of (111) HfO2 films with Ce, Y or Zr: 7.7 times as large on 5 values (mark 50%). This missed our marks. Films switch by nuclei and moving walls."], "members": [{"member": "Al", "r²SCAN+rVV10": 174.2, "r²SCAN": 193.4, "PBEsol": 170.8, "LDA": 154.6, "HSE06": 211.3}, {"member": "Sc", "r²SCAN+rVV10": 172.2, "r²SCAN": 187.0, "PBEsol": 171.3, "LDA": 162.2, "HSE06": 205.5}, {"member": "Y", "note": "Its own record lists a doubt. In LDA the band across the cation planes settled on another way than in r²SCAN+rVV10, so its top (165.3 meV per formula unit) isn't counted as this route's barrier.", "r²SCAN+rVV10": 179.9, "r²SCAN": 193.8, "PBEsol": 180.2, "HSE06": 213.3}, {"member": "La", "r²SCAN+rVV10": 163.2, "r²SCAN": 175.8, "PBEsol": 160.5, "LDA": 156.8, "HSE06": 193.2}], "agreement": {"margin": 2.0, "all methods": {"on_each_member's_sign": {"agree": 4, "disagree": 0}, "on_each_pair's_order": {"agree": 3, "disagree": 2, "too_close_to_tell": 1}}, "r²SCAN against r²SCAN+rVV10": {"on_each_member's_sign": {"agree": 4, "disagree": 0}, "on_each_pair's_order": {"agree": 4, "disagree": 0, "too_close_to_tell": 2}, "mean_difference": 15.1, "mean_absolute_difference_as_percent_of_the_mean_size": 8.8, "mean_absolute_difference_in_changes_between_members_as_percent_of_their_mean_size": 39.7}, "PBEsol against r²SCAN+rVV10": {"on_each_member's_sign": {"agree": 4, "disagree": 0}, "on_each_pair's_order": {"agree": 5, "disagree": 0, "too_close_to_tell": 1}, "mean_difference": -1.67, "mean_absolute_difference_as_percent_of_the_mean_size": 1.1, "mean_absolute_difference_in_changes_between_members_as_percent_of_their_mean_size": 24.8}, "HSE06 against r²SCAN+rVV10": {"on_each_member's_sign": {"agree": 4, "disagree": 0}, "on_each_pair's_order": {"agree": 4, "disagree": 0, "too_close_to_tell": 2}, "mean_difference": 33.5, "mean_absolute_difference_as_percent_of_the_mean_size": 19.4, "mean_absolute_difference_in_changes_between_members_as_percent_of_their_mean_size": 41.1}, "LDA against r²SCAN+rVV10": {"on_each_member's_sign": {"agree": 3, "disagree": 0}, "on_each_pair's_order": {"agree": 1, "disagree": 1, "too_close_to_tell": 1}, "mean_difference": -12.0, "mean_absolute_difference_as_percent_of_the_mean_size": 7.1, "mean_absolute_difference_in_changes_between_members_as_percent_of_their_mean_size": 120.0}}}, {"quantity": "the barrier on the lowest free path found, in meV per formula unit", "methods_and_checks": ["DFT, from structures that the learned potential PET-MAD proposed. Each semilocal functional has its own relaxations, and any other method is a single point on those of r²SCAN+rVV10. A barrier is its top over the starting state, so it leaves out the larger climb from any lower structure on the way. On a free path the rows of atoms needn't reverse in step, so its barrier depends on the cell's size. The main method is r²SCAN+rVV10. The other methods have only the saddle that is highest in the main one. Barriers have no measured values. The nearest checks against measurements follow, for r²SCAN+rVV10. The steepest slope of a uniform reversal's energy against its polarisation, on the route where it's least, against the coercive fields along c of (111) HfO2 films with Ce, Y or Zr: 7.7 times as large on 5 values (mark 50%). This missed our marks. Films switch by nuclei and moving walls."], "members": [{"member": "Al", "note": "Its own record lists a doubt. In PET-MAD the free path passes through a structure 24 meV per formula unit below both polar states. The barrier that is given counts from the start, and the climb out of that structure is larger. The structure found as the free path's top lies no higher than an end of its path in HSE06 (-1.1 meV per formula unit), so it's no top there, and isn't given as a barrier. r²SCAN+rVV10 found no saddle near the free path's top, which was only relaxed across PET-MAD's path, and wasn't relaxed in other functionals.", "r²SCAN+rVV10": 4.9}, {"member": "Sc", "note": "Its own record lists a doubt. On the free path HSE06 has only a point at the r²SCAN+rVV10 top, and is much lower there. Its own top may lie elsewhere on that path and be higher. The free path's top lies at 0.76 eV a cell in PET-MAD and 1.28 in r²SCAN+rVV10, where an atom has moved 0.39 Å from the path. So the search is a poor guide here, and it wasn't tested that this saddle still joins the two states.", "r²SCAN+rVV10": 40.1, "r²SCAN": 35.1, "PBEsol": 36.0, "LDA": 41.1}, {"member": "Y", "note": "Its rows are in step at its top. Its own record lists a doubt. On the free path HSE06 has only a point at the r²SCAN+rVV10 top, and is much lower there. Its own top may lie elsewhere on that path and be higher. The free path's top lies at 0.47 eV a cell in PET-MAD and 0.93 in r²SCAN+rVV10, where an atom has moved 0.17 Å from the path. So the search is a poor guide here, and it wasn't tested that this saddle still joins the two states.", "r²SCAN+rVV10": 29.0, "r²SCAN": 24.6, "PBEsol": 27.1, "LDA": 32.0, "HSE06": 16.9}, {"member": "La", "note": "Not every route had a reversed state to search towards. Its own record lists a doubt. In PET-MAD the free path passes through a structure 21 meV per formula unit below both polar states. The barrier that is given counts from the start, and the climb out of that structure is larger.", "r²SCAN+rVV10": 17.9, "r²SCAN": 16.2, "PBEsol": 15.2, "LDA": 16.5, "HSE06": 14.1}]}, {"quantity": "the polarisation that reverses by the tetragonal structure, in μC/cm²", "methods_and_checks": ["DFT, from structures that the learned potential PET-MAD proposed. Each semilocal functional has its own relaxations, and any other method is a single point on those of r²SCAN+rVV10. The nearest checks against measurements follow, for r²SCAN+rVV10. The polarisation by the tetragonal route, against spontaneous ones inferred from Y-doped HfO2 films: 12% off on 3 values (mark 20%). This met our marks. That polarisation, against √3 times the remanent one of (111) HfO2 films with Ce, Y or Zr: 2.1 times as large on 5 values (mark 20%); the changes are 46% off; 2 of 2 go the right way. This missed our marks. A remanent value counts only the part of a film that is polar and switches."], "members": [{"member": "Al", "note": "Its own record lists a doubt. In r²SCAN, the reversed state of the route by the tetragonal structure relaxed to a structure nearer to the tetragonal phase.", "r²SCAN+rVV10": 39.0, "PBEsol": 40.2, "LDA": 47.2}, {"member": "Sc", "r²SCAN+rVV10": 50.6, "r²SCAN": 47.5, "PBEsol": 50.8, "LDA": 54.5}, {"member": "Y", "r²SCAN+rVV10": 48.9, "r²SCAN": 43.0, "PBEsol": 49.1, "LDA": 52.6}, {"member": "La", "note": "No value, as the reversed state relaxed to a structure nearer to the Pbcn phase."}], "agreement": {"margin": 0.3, "all methods": {"on_each_member's_sign": {"agree": 3, "disagree": 0}, "on_each_pair's_order": {"agree": 3, "disagree": 0}}, "PBEsol against r²SCAN+rVV10": {"on_each_member's_sign": {"agree": 3, "disagree": 0}, "on_each_pair's_order": {"agree": 3, "disagree": 0}, "mean_difference": 0.533, "mean_absolute_difference_as_percent_of_the_mean_size": 1.2, "mean_absolute_difference_in_changes_between_members_as_percent_of_their_mean_size": 8.6}, "LDA against r²SCAN+rVV10": {"on_each_member's_sign": {"agree": 3, "disagree": 0}, "on_each_pair's_order": {"agree": 3, "disagree": 0}, "mean_difference": 5.27, "mean_absolute_difference_as_percent_of_the_mean_size": 11.4, "mean_absolute_difference_in_changes_between_members_as_percent_of_their_mean_size": 38.8}, "r²SCAN against r²SCAN+rVV10": {"on_each_member's_sign": {"agree": 2, "disagree": 0}, "on_each_pair's_order": {"agree": 1, "disagree": 0}, "mean_difference": -4.5, "mean_absolute_difference_as_percent_of_the_mean_size": 9.0, "mean_absolute_difference_in_changes_between_members_as_percent_of_their_mean_size": 164.7}}}, {"quantity": "the polarisation that reverses across the cation planes, in μC/cm²", "methods_and_checks": ["DFT, from structures that the learned potential PET-MAD proposed. Each semilocal functional has its own relaxations, and any other method is a single point on those of r²SCAN+rVV10. The nearest checks against measurements follow, for r²SCAN+rVV10. The polarisation by the tetragonal route, against spontaneous ones inferred from Y-doped HfO2 films: 12% off on 3 values (mark 20%). This met our marks. That polarisation, against √3 times the remanent one of (111) HfO2 films with Ce, Y or Zr: 2.1 times as large on 5 values (mark 20%); the changes are 46% off; 2 of 2 go the right way. This missed our marks. A remanent value counts only the part of a film that is polar and switches."], "members": [{"member": "Al", "r²SCAN+rVV10": 81.7, "r²SCAN": 85.1, "PBEsol": 80.9, "LDA": 77.8}, {"member": "Sc", "r²SCAN+rVV10": 71.6, "r²SCAN": 73.6, "PBEsol": 71.5, "LDA": 70.3}, {"member": "Y", "r²SCAN+rVV10": 71.4, "r²SCAN": 73.6, "PBEsol": 71.4, "LDA": 70.2}, {"member": "La", "r²SCAN+rVV10": 74.4, "r²SCAN": 76.6, "PBEsol": 74.5, "LDA": 73.9}], "agreement": {"margin": 0.3, "all methods": {"on_each_member's_sign": {"agree": 4, "disagree": 0}, "on_each_pair's_order": {"agree": 5, "disagree": 0, "too_close_to_tell": 1}}, "r²SCAN against r²SCAN+rVV10": {"on_each_member's_sign": {"agree": 4, "disagree": 0}, "on_each_pair's_order": {"agree": 5, "disagree": 0, "too_close_to_tell": 1}, "mean_difference": 2.45, "mean_absolute_difference_as_percent_of_the_mean_size": 3.3, "mean_absolute_difference_in_changes_between_members_as_percent_of_their_mean_size": 12.5}, "PBEsol against r²SCAN+rVV10": {"on_each_member's_sign": {"agree": 4, "disagree": 0}, "on_each_pair's_order": {"agree": 5, "disagree": 0, "too_close_to_tell": 1}, "mean_difference": -0.2, "mean_absolute_difference_as_percent_of_the_mean_size": 0.3, "mean_absolute_difference_in_changes_between_members_as_percent_of_their_mean_size": 8.3}, "LDA against r²SCAN+rVV10": {"on_each_member's_sign": {"agree": 4, "disagree": 0}, "on_each_pair's_order": {"agree": 5, "disagree": 0, "too_close_to_tell": 1}, "mean_difference": -1.73, "mean_absolute_difference_as_percent_of_the_mean_size": 2.3, "mean_absolute_difference_in_changes_between_members_as_percent_of_their_mean_size": 30.6}}}]}